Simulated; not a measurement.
{"formula": "Na2Cu(AsO4)(CO3)", "space_group": "P2_1/m", "property": "refractive index and optical absorption", "method": {"name": "r²SCAN by independent particles, moved to HSE06's gap, without excitons, local fields, phonons or spin–orbit coupling", "program": "dft", "known_error": "We have no test on magnets, and in our tests on 54 other crystals with direct gaps over 1.2 eV, it missed the refractive index measured below the gap by 3% on average."}, "notes": ["In a magnet one shift for all transitions is crude, and those within an ion's own shell, which colour many such crystals, are missing. Local fields, which are strong in a molecule or a molecular ion, would lower the index most along its bonds, and can halve the birefringence, though they hardly changed a carbonate's.", "The onsets share the error of HSE06's gap. In our tests on nine magnetic oxides of copper, HSE06's gap was always wider than the measured one, by 1.4 eV on average.", "The remaining notes are on the crystal's structure and ground state.", "r²SCAN can choose the wrong magnetic order, or give one to a crystal that really has none."], "caution": "The crystal's structure or ground state is in some doubt; see the notes after the results.", "values": {"refractive_index_at_long_wavelengths": 1.93, "electronic_permittivity": 3.74, "refractive_index_at_589_nm": 2.24, "refractive_index_at_589_nm_by_polarisation": {"at 13° from a": 1.9, "at 13° from c": 2.37, "at 7° from b": 2.39}, "birefringence_at_long_wavelengths": 0.253, "birefringence_at_589_nm": 0.491, "abbe_number": null, "onset_of_direct_absorption_at_1_per_μm_eV": 2.45, "onset_above_band_gap_eV": 0.0, "onset_of_direct_absorption_at_10_per_μm_eV": 2.64, "direct_absorption_at_589_nm_per_μm": 0, "efficiency_of_an_ideal_solar_cell_0.5_μm_thick_by_direct_absorption_percent": 12.9}, "structure": {"cell": {"a": 5.198, "b": 6.554, "c": 8.989, "beta": 91.4}, "sites": [["Na", "4f", 0.2348, 0.0063, 0.2675], ["Cu", "2e", 0.2118, 0.25, 0.8474], ["C", "2e", 0.2797, 0.25, 0.5773], ["As", "2e", 0.7085, 0.25, 0.0751], ["O", "2e", 0.0539, 0.25, 0.6348], ["O", "2e", 0.3156, 0.25, 0.4411], ["O", "2e", 0.3817, 0.25, 0.0495], ["O", "2e", 0.4663, 0.25, 0.6762], ["O", "2e", 0.8438, 0.25, 0.9071], ["O", "4f", 0.2005, 0.5479, 0.8199]], "relaxed_in": "r²SCAN", "starting_structure": "a calculated one from the Materials Project"}, "ground_state": {"method": "r²SCAN", "program": "dft", "energy_above_hull_meV_per_atom": 5, "magnetic_order": "antiferromagnetic"}, "notes_on_the_results": {"notes": ["Every transition is moved up by 1.09 eV, which makes the least direct gap 2.45 eV, as in HSE06. That is also its band gap.", "The transition across r²SCAN's least direct gap is weak: its Kane energy 2|p|²/m is 0.03 eV, as a mean over polarisations. That is summed over the 2 transitions within about 0.03 eV of the lowest. No transition at that point up to 3.0 eV higher has a mean Kane energy of 1 eV.", "Some polarisation reaches 1 per μm at 2.45 eV, and at 2.66 eV all of them do, a spread of 0.21 eV. The first polarisation lies nearly perpendicular to the ac plane and the last at 24° from a, 86° apart.", "Up to 9 eV, the mean ε₂, smoothed by 0.1 eV, has peaks of 7.7 at 2.8 eV, 1.9 at 3.9 eV, 0.94 at 5.3 eV and 1.5 at 8.4 eV.", "The mean index rises by 0.6932 from 656 to 486 nm, for an Abbe number of 1.8, which doesn't count, since the crystal absorbs at or near those wavelengths.", "Sunlight (AM1.5G) offers 6.8 mA/cm² above the band gap of 2.45 eV, of which a film 500 nm thick on a mirror, with no reflection at its front, absorbs 6.5. With only the radiative loss of a perfect absorber with that gap, a film's efficiency would be 12.9%.", "The remaining notes are on the crystal's structure and ground state.", "Without a U, the gap in r²SCAN of a compound with moments on an open d shell can be several times too narrow."]}, "run_times": {"this_property": ["HSE06 single point with band energies (48 atoms, 12 k-points, bands at 7 k-points, spin-polarised): 2.1 min on 32 vCPUs (Intel Xeon).", "r²SCAN single point with independent-particle optics (48 atoms, 60 k-points, 30-point k-mesh for the optics, 331 bands, k·p interpolation between the k-points, spin-polarised): 3.1 min on 16 vCPUs (Intel Xeon).", "r²SCAN single point with independent-particle optics (48 atoms, 60 k-points, 1 k-point for the optics, 60 empty bands, spin-polarised): 1.7 min on 16 vCPUs (Intel Xeon).", "Together these used 2.4 vCPU-hours."]}}